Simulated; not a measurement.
{"property": "capture of carriers at a defect's level", "host": "diamond", "formula": "C", "space_group": "Fd-3m", "defect": "Ge on a site of C next to O on a site of C", "symbol": "Ge_C–O_C", "level": "(-1/-2)", "method": "Every value is calculated by DFT, and not measured, in our plane-wave PAW DFT code. Each is under its method's name: the screened hybrid HSE06; DD-r²SCAN, which is r²SCAN with a share of 1/ε∞ = 0.173 of unscreened exact exchange; the middle-range hybrid HISS; or plain r²SCAN, whose gap is too narrow. The cell has 216 sites, on r²SCAN's lattice, with a shifted 2×2×2 k-mesh and smooth cutoffs centred on 510 eV (HSE06 and HISS) and 540 eV (DD-r²SCAN and r²SCAN). Each charge's start came from a search of many sites, shapes and spins in r²SCAN and HSE06, on an earlier build, or from further HSE06 relaxations that bettered it. HSE06 relaxed those starts. To find two states that a downhill path joins, one charge's structure is then given the other charge and relaxed. Each method relaxed both states at those spins, and followed each along the line through the minima, with closed shells kept unpolarised. Lower electronic states were searched for at both minima's structures, and not at the other points. The points take a looser SCF tolerance than the default, which moved a test's energy by under 0.2 meV. Where the carrier leaves its orbital on the defect, the difference of the two curves is extended as a straight line. Levels have Kumagai and Oba's correction (Phys. Rev. B 89, 195205), and count from that method's own band edges. Cross-sections follow Alkauskas, Yan and Van de Walle (Phys. Rev. B 90, 075202), on each method's anharmonic curves. All take HSE06's electron–phonon coupling with the bands within 26 meV of the edge, uncorrected for the cell's charge, and a point charge's Sommerfeld factor at HSE06's harmonic mean mass. That analysis is by our own code. There is no spin–orbit coupling, dispersion term, vibrational entropy or narrowing of the gap by vibrations.", "lab_check": {"result": "This kind missed most of the marks that were set before it was compared with measurements. Only its levels passed. The figures are HSE06's, mostly for Si, Ge and GaN, and no gate oxide or silicon nitride was checked.", "levels": "Passed in HSE06 and DD-r²SCAN, and missed in the other two. 55 of 57 were found, and missed by 0.13 eV on average (10% of the gap), and by up to 0.67. DD-r²SCAN's missed by 0.13, HISS's by 0.18 and r²SCAN's by 0.28. Differences within a host missed by 0.14 eV, which is 90% of their mean size, though those over 0.2 eV had the right sign in 93% of pairs. The only three in oxides (Ga₂O₃ and ZnO) were all about 0.4 eV too shallow (34 to 71% of their depth). HSE06's gaps of GaN and AlN are 8% too narrow, and the other hybrids' 5 to 16% too wide. Oxides' gaps may be further off.", "relaxation_energies": "Missed. 20 were too large by 0.17 eV on average (53% of the measured mean), as an offset and not a factor, and the other hybrids' were larger still. In GaN about 0.07 eV of that comes from how the measured ones are defined. Changes within a host were good to 28%, and those over 0.1 eV had the right sign in 96% of pairs. Ten phonon energies were 37% too low, largely as they leave out the ions beyond the cell.", "light": "Missed. All 16 energies were too low, by 0.45 eV on average (17%; DD-r²SCAN's missed by 12% and HISS's by 11%) and by up to 1.3 in ZnO, though changes over 0.2 eV within a host all had the right sign. Ten widths in GaN were within 11% on average, but their order was unreliable.", "cross_sections": "Missed badly. 30 of 44 got a value. The 16 that release under three times their relaxation energy were off by a median factor of 10, and by up to 10⁵. The other 14 were off by a median factor of about 6,000, and by up to 10¹⁰ or more, nearly all too low, as were all 7 at attractive centres.", "barriers": "Missed. The cross-sections' own had a value for only 11, which missed by 0.02 eV on average, or as much as their size. Of the 16 classical barriers on the curves, 8 were under 0.1 eV, and the rest were 0.12 to 2.3 eV. So a high barrier or a small cross-section here doesn't show that the real capture is slow."}, "known_error": "A random sample, of 69 levels of 25 defects, was repeated in HSE06 in a cell about twice as large, at one k-point. In gaps over 2 eV the levels moved by 0.3% of the gap on average, the relaxation energies by 1.5% of their mean and the barriers by 5% of theirs. In narrower gaps those were 1.3%, 7% and 27%, the last mostly in a few cases. Cross-sections typically moved under twofold, but at worst by over 10⁵ (in Ge). By the later, fuller set of those repeats, about one in nine distances between the minima, and one in seven Huang–Rhys factors, moved by 10% or more. Searching 26 crossings in all coordinates changed their barriers by about 20% of their mean, and lowered 5 by over 0.1 eV. In a small cell, VASP's HSE06 repeated 172 sums of the two relaxation energies to 0.3% of their mean in the wider gaps, and to 0.5% in the narrower. In one more it ended in another electronic state, and was 55% higher. A barrier that rests on an extended curve is rough. Searching 61 defects again, with three times the random moves, found a lower state at 7 of their 183 stable charges (4%).", "definitions": "Q is the mass-weighted distance along the straight line from the higher charge's minimum (x = 0) to the lower's (x = 1). A charge's relaxation energy is its energy at the other's structure above its own minimum. Its phonon energy is from the cell's curvature along Q about that minimum, and its Huang–Rhys factor counts the phonons in its relaxation. A barrier on the curves is the least classical energy at which the two states meet, with the carrier at its band's edge. Tunnelling or a crossing off the line can make a real activation energy far lower, and a repulsive centre's field adds to it. Marcus's is (released − λ)²/4λ, for the mean relaxation energy λ, where the two are within twofold. A capture is inverted if it releases more than the final charge's relaxation energy. Light's energies are vertical ones, between the level and that band's edge. They're given where they lie in the gap and both charges keep the carrier on the defect, and don't show that it glows. A width is at half height, for a Gaussian. It takes one vibration along the line for all those in the cell, and so is narrower than they would give wherever soft and stiff ones both take part. A cross-section is for direct capture by many phonons alone, into one final structure, and is the coefficient over √(3kT/m), with the density-of-states mass. It leaves out capture through excited or hydrogen-like states, other vibrations, Auger capture and light, so a real one can be far larger. The carrier is taken to be in its band, though many oxides trap holes by themselves. A host's atom between the sites, with an empty site beside it, has sometimes just swung aside by about 1 Å, with its bonds whole. A small v is a vacancy.", "notes_with_values_in_HSE06_unless_they_name_another_method": ["Some of these results are doubtful; see the notes after them."], "band_gap_eV": {"HSE06": 5.3, "DD-r²SCAN": 5.59, "HISS": 6.02, "r²SCAN": 4.36}, "level_above_valence_band_eV": {"HSE06": 4.51, "DD-r²SCAN": 4.71, "HISS": 5.03, "r²SCAN": 4.01}, "distance_between_the_minima_u½Å": {"HSE06": 2.42, "DD-r²SCAN": 2.47, "HISS": 2.55, "r²SCAN": 2.36}, "longest_move_of_an_atom_Å": {"HSE06": 0.32, "DD-r²SCAN": 0.32, "HISS": 0.34, "r²SCAN": 0.31}, "states": [{"charge": -1, "net_spin_μB": 1, "structure_in_HSE06": "One Ge lies 0.35 Å from a 4-fold site of C, with 1 O at 1.70 Å and 4 C at 1.81 to 2.23 Å. One O lies 0.66 Å from a 4-fold site of C, with 1 C at 1.30 Å and 1 Ge at 1.70 Å. Those two atoms are 1.70 Å apart.", "relaxation_energy_eV": {"HSE06": 0.59, "DD-r²SCAN": 0.67, "HISS": 0.81, "r²SCAN": 0.52}, "phonon_energy_meV": {"HSE06": 37, "DD-r²SCAN": 39, "HISS": 40, "r²SCAN": 36}, "Huang_Rhys_factor": {"HSE06": 16.0, "DD-r²SCAN": 17.0, "HISS": 20.0, "r²SCAN": 14.0}}, {"charge": -2, "net_spin_μB": 0, "structure_in_HSE06": "One Ge lies 0.51 Å from a 4-fold site of C, with 1 O at 1.69 Å and 5 C at 1.83 to 2.19 Å. One O lies 0.74 Å from a 4-fold site of C, with 1 C at 1.25 Å and 1 Ge at 1.69 Å. Those two atoms are 1.69 Å apart.", "relaxation_energy_eV": {"HSE06": 0.59, "DD-r²SCAN": 0.63, "HISS": 0.7, "r²SCAN": 0.52}, "phonon_energy_meV": {"HSE06": 35, "DD-r²SCAN": 36, "HISS": 36, "r²SCAN": 34}, "Huang_Rhys_factor": {"HSE06": 17.0, "DD-r²SCAN": 18.0, "HISS": 19.0, "r²SCAN": 15.0}}], "electron_capture": {"reaction": "Ge_C–O_C(-1) + e⁻ → Ge_C–O_C(-2)", "centre": "repulsive", "energy_released_eV": {"HSE06": 0.79, "DD-r²SCAN": 0.88, "HISS": 0.99, "r²SCAN": 0.35}, "barrier_on_the_curves_eV": {"HSE06": 0.04, "DD-r²SCAN": 0.07, "HISS": 0.09, "r²SCAN": 0.02}, "Marcus's_barrier_eV": {"HSE06": 0.02, "DD-r²SCAN": 0.02, "HISS": 0.02, "r²SCAN": 0.01}, "emitted_light_eV": {"HSE06": 0.19, "DD-r²SCAN": 0.25, "HISS": 0.3}, "absorbed_light_that_frees_the_carrier_eV": {"HSE06": 1.37, "DD-r²SCAN": 1.55, "HISS": 1.81, "r²SCAN": 0.87}, "direct_multiphonon_cross_section_at_300_K_cm²": {"HSE06": 1.8e-18, "DD-r²SCAN": 9.2e-19, "HISS": 6.2e-19, "r²SCAN": 1.2e-18}, "its_range_among_the_hybrids_in_decades": 0.5, "in_HSE06": {"coupling_eV_per_u½Å": 0.023, "coupling_taken_at": "Ge_C–O_C(-2)", "Sommerfeld_factor_at_300_K": 0.00065, "coefficient_at_300_K_cm³_per_s": 3e-11, "cross_section_cm²": {"150 K": 1.5e-19, "450 K": 5.8e-18}, "its_activation_energy_near_300_K_eV": 0.08}}, "hole_capture": {"reaction": "Ge_C–O_C(-2) + h⁺ → Ge_C–O_C(-1)", "centre": "attractive", "energy_released_eV": {"HSE06": 4.51, "DD-r²SCAN": 4.71, "HISS": 5.03, "r²SCAN": 4.01}, "barrier_rests_on_an_extended_curve_in": "HSE06, DD-r²SCAN, HISS and r²SCAN", "barrier_on_the_curves_eV": {"HSE06": "over 2.5", "DD-r²SCAN": "over 2.5", "HISS": "over 2.5", "r²SCAN": "over 2.5"}, "Marcus's_barrier_eV": {"HSE06": "over 2.5", "DD-r²SCAN": "over 2.5", "HISS": "over 2.5", "r²SCAN": "over 2.5"}, "emitted_light_eV": {"HSE06": 3.92, "DD-r²SCAN": 4.03, "HISS": 4.21, "r²SCAN": 3.49}, "its_width_at_0_K_eV": {"HSE06": 0.21, "DD-r²SCAN": 0.21, "HISS": 0.22, "r²SCAN": 0.2}, "absorbed_light_that_frees_the_carrier_eV": {"HSE06": 5.1, "DD-r²SCAN": 5.34, "HISS": 5.72}, "doubts_on_the_cross_section": "In HSE06 the capture releases over three times its relaxation energy, where one vibration gives far too little, and other routes usually take over. An attractive centre often captures much faster through its hydrogen-like states.", "direct_multiphonon_cross_section_at_300_K_cm²": {"HSE06": "under 1e-24", "DD-r²SCAN": "under 1e-24", "HISS": "under 1e-24", "r²SCAN": "under 1e-24"}, "in_HSE06": {"coupling_eV_per_u½Å": 0.078, "coupling_taken_at": "Ge_C–O_C(-1)", "Sommerfeld_factor_at_300_K": 32.0}}, "agreement_between_methods": {"the_level_lies": {"in the gap's upper half": "HSE06, DD-r²SCAN, HISS and r²SCAN"}, "the_lower_barrier_on_the_curves_is": {"the electron's": "HSE06, DD-r²SCAN, HISS and r²SCAN"}, "the_electron's_capture_is": {"inverted": "HSE06, DD-r²SCAN and HISS", "not inverted": "r²SCAN"}, "the_hole's_capture_is": {"inverted": "HSE06, DD-r²SCAN, HISS and r²SCAN"}, "range_of_λ_among_the_hybrids_as_percent_of_its_mean": 25}, "atoms_in_HSE06": {"orbital_that_takes_the_carrier": "By Löwdin's projections at x = 0.5 and one k-point, which can make like atoms differ, it has 48% on C4 (mostly p), 10% on O1 (mostly p) and 10% on C6 (mostly p), and 4% on the half of the atoms that is furthest from the defect.", "bonds_and_near_distances_that_change_most_Å_from_-1_to_-2": ["C4–Ge1 2.562 → 2.192", "C3–Ge1 1.818 → 1.929", "C4–C7 1.490 → 1.544", "C1–O1 1.297 → 1.253", "C6–Ge1 2.230 → 2.192", "C8–C9 1.520 → 1.491"], "columns": "atom | place at x = 0, in Å from the defect's middle | move to x = 1, in Å | moments at x = 0 and 1, in μB", "nearest_atoms": ["Ge1 | 0.70 -0.21 0.43 | -0.13 0.15 0.02 | 0.02 0.00", "O1 | -0.70 0.21 -0.43 | 0.10 -0.04 -0.30 | 0.11 0.00", "C1 | -1.21 -0.65 -1.26 | -0.02 -0.07 -0.09 | 0.03 0.00", "C2 | 1.78 0.59 1.65 | 0.00 0.01 0.01 | 0.00 0.00", "C3 | 1.76 -1.44 -0.38 | -0.05 0.05 0.03 | 0.00 0.00", "C4 | -1.16 1.49 0.87 | 0.15 -0.09 0.01 | 0.48 0.00", "C5 | -0.22 -1.41 1.59 | -0.01 0.01 0.00 | 0.00 0.00", "C6 | 0.98 1.36 -1.13 | 0.02 0.04 0.00 | 0.03 0.00", "C7 | -1.91 2.21 -0.20 | 0.07 -0.06 0.02 | 0.02 0.00", "C8 | -0.14 -1.41 -2.06 | -0.02 -0.06 -0.05 | 0.01 0.00", "C9 | -1.02 -2.29 -2.94 | -0.01 -0.04 -0.03 | 0.00 0.00"]}, "curves_in_HSE06": {"columns": "x | Q in u½Å | the cell's energy in eV above its own minimum, of Ge_C–O_C(-1) | of Ge_C–O_C(-2). Brackets mark a point that the curve leaves out, as one charge's electrons are changing their state there or before it, and a dash one that wasn't obtained.", "points": ["-1.37 | -3.30 | 2.614 | 3.939", "-1.04 | -2.51 | 1.420 | 2.693", "-0.72 | -1.74 | 0.628 | 1.787", "-0.41 | -0.99 | 0.189 | 1.163", "0.00 | 0.00 | 0.000 | 0.595", "0.25 | 0.60 | 0.055 | 0.353", "0.50 | 1.21 | 0.194 | 0.170", "0.75 | 1.81 | 0.380 | 0.047", "1.00 | 2.42 | 0.586 | 0.000", "1.44 | 3.49 | 1.106 | 0.212", "1.72 | 4.16 | 1.680 | 0.649", "2.00 | 4.83 | (2.591) | 1.449", "2.26 | 5.46 | (3.873) | 2.654"]}, "host_crystal": {"primitive_cell_Å": ["0.0000 1.7799 -1.7799", "-1.7799 -1.7799 0.0000", "0.0000 1.7799 1.7799"], "supercell_matrix": [[-3, 0, 3], [-3, 0, -3], [-3, -6, -3]], "nearest_image_Å": 10.7, "means_over_directions_in_r²SCAN": {"optical_permittivity": 5.78, "static_permittivity": 5.78}, "masses_of_one_band_and_valley_in_HSE06": {"electron": {"density_of_states": 0.48, "harmonic_mean": 0.37}, "hole": {"density_of_states": 0.61, "harmonic_mean": 0.33}}}, "notes_on_the_results": {"notes_with_values_in_HSE06_unless_they_name_another_method": ["Ge_C–O_C(-1) is never the lowest charge if another defect of the same atoms counts at -2 (a negative U), by at least 0.20 eV: 0 and -2 are equal at 3.47 eV from the valence band's edge.", "This Ge_C–O_C(-2) lies 1.24 eV above the lowest that was found at that charge, which is no longer the defect as it's named. The level between the two charges' lowest states is at 3.27 eV from the valence band's edge.", "In HSE06, DD-r²SCAN, HISS and r²SCAN the carrier moves to other atoms on the way to the valence band, and the curves follow it. Its first orbital might give a lower barrier."]}, "run_times": ["HSE06 relaxation and search for lower electronic states in our DFT code, 4 runs (216 atoms): 29 to 53 s each on one H100.", "HSE06 in our DFT code: both charges' relaxations, the points of both curves, and the searches for lower electronic states (216 atoms): 243 s on one H100.", "HSE06 relaxation of the perfect supercell, and band edges in the primitive cell, in our DFT code (216 atoms): 13 s on one H100.", "HSE06 electron–phonon couplings with the band edges in our DFT code (216 atoms): 170 s on one H100.", "DD-r²SCAN in our DFT code: both charges' relaxations, the points of both curves, and the searches for lower electronic states (216 atoms): 292 s on one H100.", "DD-r²SCAN relaxation of the perfect supercell, and band edges in the primitive cell, in our DFT code (216 atoms): 15 s on one H100.", "HISS in our DFT code: both charges' relaxations, the points of both curves, and the searches for lower electronic states (216 atoms): 287 s on one H100.", "HISS relaxation of the perfect supercell, and band edges in the primitive cell, in our DFT code (216 atoms): 24 s on one H100.", "r²SCAN in our DFT code: both charges' relaxations, the points of both curves, and the searches for lower electronic states (216 atoms): 1,836 s on 32 vCPUs (AMD EPYC 9755).", "r²SCAN relaxation of the perfect supercell, and band edges in the primitive cell, in our DFT code (216 atoms): 38 s on 32 vCPUs (Intel Xeon)."]}